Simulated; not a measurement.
{"step": "IrF6* → IrF5* + F*", "covered_by": "CH3*, 7 in the cell, or 6.8 a nm²", "face": "IrAl(110)", "about": "Part of a network of reactions for the thermal atomic layer deposition of IrAl on itself. The slab was cut from the crystal at rev-vdW-DF2's lattice (a = 3.006 Å), and is 6.5 Å thick, with its lowest 50% of atoms held and Al and Ir outermost. In rev-vdW-DF2 it had the lowest surface energy, by only 1 to 3%, of 8 endings of 5 low-index faces that aren't polar, each in its smallest cell, at chemical potentials midway between those of the film's equilibria with its two neighbouring solids. In rev-vdW-DF2's tests of this slab with Cl, CO and an adatom, a finer k-mesh than the energies' moved an energy of adsorption by up to 0.04 eV (2.2%), a wider cell (where the site was the same) by 0.02 eV (1.0%), and more held layers by 0.08 eV (4.1%), where the percentages are of those energies' mean size.", "method": "Plane-wave PAW DFT in our DFT code. rev-vdW-DF2 made the structures and vibrations, from starts that learned potentials proposed, and r²SCAN+rVV10, optB88-vdW and RPBE are single points on those structures. optB88-vdW is close kin to rev-vdW-DF2, so their agreement shows little. RPBE has no dispersion, so it binds large fragments too weakly, to the slab and to each other. A star marks what is adsorbed. Energies are electronic, with no zero-point energy unless they say so. PET-MAD ran with D3 dispersion. The slab is Al32Ir32, with its lowest 32 atoms held, in a cell of 1.02 nm² by 22.5 Å, with a dipole correction. Its k-mesh is 2×2 shifted for structures and 3×3 for energies, which are extrapolated from a Gaussian smearing of 0.2 eV. Each energy had a search for lower electronic states. rev-vdW-DF2's also tested for a magnet, and the other methods have spin only where it found one. In a bond or a structure the slab's atoms are marked (s) and the layer's (l), and z is from the slab's highest atom under the layer alone. Atoms count as bonded within 1.22 times the sum of their covalent radii plus 0.1 Å, and hollows of different stacking aren't told apart. Wavenumbers are with the slab held still, so by the reduced mass the stretch of a bond to one of its atoms is too low, by up to about half where that atom is much the lighter. The layer is held still too, so the stretch of a heavy atom's bond to one of its light atoms can be several times too low. The layer's copies are spectators, and whatever the equation names is added to them. Every structure has that same count, which stay whole on the slab but are arranged anew, and its energy is taken against the layer alone, as its own search arranged it, which needn't be the lowest way. What is added can squeeze the spectators into the rest of a small cell, which can cost more than on a wide face at this coverage. Only a metal atom that is added, bare or in a complex, may bond to spectators, and not if one of its ligands is their like. Any other bond to one counts as another species, and so as another step. Whether such a layer would form, or last at a process's temperature, isn't tested here. Each reactant and product is at its lowest found, in a cell of its own with the whole layer. But IrF6* was sought by landing the free molecule, so a lower form may lie behind a barrier. A path may pass through such a form, and the values still count from the given one.", "the_layer_alone_in_rev-vdW-DF2": {"copies_by_their_bonds": {"C to 1 Ir": 7}}, "search": "The learned potential PET-MAD began 18 scans and 40 guesses with the bonds half made, tried tops in 64 further arrangements of the spectators, and refined the lowest. DFT tried 2 of its lowest paths, and a lower one may exist. Moves between sites, of the spectators too, are taken to be faster than the step.", "known_errors": ["Against 15 barriers of small molecules on Ru, Rh, Ir and NiAl, derived from measurements (three are those of functionals that match molecular beams, one of them RPBE), the mean absolute error was 0.41 eV (46% of the mean size) in rev-vdW-DF2, 0.50 (55%) in r²SCAN+rVV10, 0.35 (39%) in optB88-vdW and 0.16 (18%) in RPBE. On average rev-vdW-DF2 put the 7 from the gas 0.56 eV (77%) too low, the 5 splittings on the surface 0.29 eV (31%) too low and the 3 recombinations 0.28 eV (22%) too high. In rev-vdW-DF2, 29 differences between them of over 0.2 eV (0.87 on average) were 58% off, and 86% had the right sign. So rev-vdW-DF2 missed our pass mark (0.2 eV and 25%, with differences under 50% off and 85% right in sign). RPBE met it. Trends between faces are barely tested. No measured case had a halogen, a precursor or a large ligand, or was on Mo or a silicide.", "In all 26 whole reactions that were checked against tabulated enthalpies (of metal halides, carbonyls and RuO₄), all four methods put the way from the gaseous precursor to the film too far uphill, by a mean 1.6 to 1.9 eV a molecule (47% to 57% of the mean size). Their spread doesn't show this error, and how it's shared among the steps is unknown.", "That check is of clean faces. Among spectators only two values were checked, water's binding among O on Ru and CO's barrier to burning among O on Rh (with 0.44 of a layer, against the measured 0.5), and the mean absolute error was 0.18 eV (20% of the mean size) in rev-vdW-DF2, 0.33 (37%) in r²SCAN+rVV10, 0.18 (21%) in optB88-vdW and 0.27 (30%) in RPBE. These are too few for a pass.", "A lower arrangement may exist. A fragment that is no step's reactant has seldom had such a start.", "Of 161 random states and tops on covered faces, a search twice as long from another seed found one lower by over 0.1 eV for 29 (18%), by 1.12 eV at most, and only a higher one for 25. It found one for 1 of the 2 that had none.", "In 14 random cases with no spin in the narrower cells, VASP's r²SCAN+rVV10 gave the saddles' heights over their two ends within 0.008 eV of this program's on average (1.0% of their mean size), and 0.04 eV at worst."], "outcome": "The top is a saddle that was converged on DFT's forces, with a negative curvature along its mode. DFT relaxations from its two sides gave the structures before and after it. Those could stop at 0.05 eV/Å, so either may be a shelf and no true minimum.", "top_above_the_reactants_eV": {"covered": {"rev-vdW-DF2": 0.05, "r²SCAN+rVV10": 0.06, "optB88-vdW": 0.06, "RPBE": 0.02, "range": "0.04 eV, of values near zero (0.01 eV without RPBE)"}, "clean": {"rev-vdW-DF2": 0.02, "r²SCAN+rVV10": 0.04, "optB88-vdW": 0.03, "RPBE": 0.0}}, "top_above_the_free_molecule_eV": {"covered": {"rev-vdW-DF2": -3.77, "r²SCAN+rVV10": -4.24, "optB88-vdW": -4.07, "RPBE": -1.51, "range": "2.73 eV, 80% of their mean size (0.47 eV without RPBE)", "signs": "agree"}, "clean": {"rev-vdW-DF2": -4.17, "r²SCAN+rVV10": -4.51, "optB88-vdW": -4.67, "RPBE": -2.59}}, "rise_of_the_top_from_the_clean_face_eV": {"rev-vdW-DF2": 0.4, "r²SCAN+rVV10": 0.27, "optB88-vdW": 0.6, "RPBE": 1.08, "range": "0.81 eV, 138% of their mean size (0.33 eV without RPBE)", "signs": "agree"}, "rates": {"about": "By transition-state theory, at kT/h over the highest in free energy of the top and the two sides, with no tunnelling, diffusion or count of equivalent paths. Where two fragments meet, a constant is per site, and is to be multiplied by both coverages. The adsorbate's atoms vibrate harmonically on a rigid slab, with imaginary modes and those under 50 cm⁻¹ raised to that, which understates the entropy of what is loosely bound. They leave out the layer's own vibrations and the entropy of its arrangements. The products apart have no energy here, so no rise to them is counted.", "°C": [200, 300, 400], "forward": {"rev-vdW-DF2_zero_point_change_to_the_top_eV": -0.02, "rev-vdW-DF2_prefactor_over_the_top_at_300_°C_per_s": "8.4e+12", "log10_rate_constant_per_s": {"rev-vdW-DF2": [12.6, 12.7, 12.7], "r²SCAN+rVV10": [12.4, 12.6, 12.6], "optB88-vdW": [12.5, 12.6, 12.7], "RPBE": [12.9, 12.9, 12.9], "range": [0.5, 0.3, 0.3], "range_without_RPBE": [0.2, 0.1, 0.1]}}, "from_the_gas": {"about": "Of an ideal gas that is trapped at every collision, and then either leaves or takes this step, on 15 sites a nm². It assumes a free way to where the path begins, which may be a ready hole in the layer, so the real chance may be orders of magnitude lower.", "collisions_per_site_and_s_at_10_Pa": [4600.0, 4200.0, 3900.0], "log10_chance_per_collision_if_the_way_in_is_free": {"rev-vdW-DF2": [0.0, 0.0, 0.0], "r²SCAN+rVV10": [0.0, 0.0, 0.0], "optB88-vdW": [0.0, 0.0, 0.0], "RPBE": [0.0, 0.0, 0.0], "range": [0.0, 0.0, 0.0], "range_without_RPBE": [0.0, 0.0, 0.0]}}}, "in_rev-vdW-DF2": {"apart": {"IrF6*": "Ir to 1 Ir; F to 1 Al (×3)"}, "along_the_path": {"before": {"eV_against_the_top_on_the_structures_mesh": -0.06, "parting_Ir1–F7_Å": 2.33, "bonded": "Ir to 1 Ir; F to 1 Al (×3)"}, "top": {"eV_against_the_top_on_the_structures_mesh": 0.0, "parting_Ir1–F7_Å": 2.8, "bonded": "Ir to 1 Ir; F to 1 Al (×3)"}, "after": {"eV_against_the_top_on_the_structures_mesh": -0.16, "parting_Ir1–F7_Å": 3.41, "bonded": "Ir to 1 Ir; F to 1 Al (×2); F to 2 Al and 1 Ir"}}, "at_the_top": {"bonds_to_the_slab_Å": {"Ir1–Ir(s)": [3.0], "F2–Al(s)": [1.79], "F3–Al(s)": [1.79], "F7–Al(s)": [1.82]}, "own_bonds_Å": {"Ir1–F2": 2.14, "Ir1–F3": 2.11, "Ir1–F4": 1.9, "Ir1–F5": 1.9, "Ir1–F6": 1.89}, "bader_charge_e": -2.4, "bader_charges_e": {"Ir1": 1.64, "F2": -0.8, "F3": -0.8, "F4": -0.54, "F5": -0.55, "F6": -0.49, "F7": -0.86}, "work_function_eV": {"the_layer_alone": 4.67, "with_it": 6.17}, "wavenumbers_cm-1": "26 61 72 86 102 136 157 172 187 207 232 247 262 346 376 390 454 459 591 594 615", "to_the_nearest_spectators_Å": ["F4–H(l) 2.12", "F5–H(l) 2.14", "F3–H(l) 2.25"], "structure_Å": "Ir1 0.00 0.00 2.79; F2 -1.92 -0.65 2.12; F3 -0.14 1.99 2.10; F4 1.57 0.55 3.70; F5 0.19 -1.68 3.67; F6 -1.20 0.78 4.03; F7 2.22 -1.24 1.62; Ir(s) 0.29 -0.32 -0.17; Al(s) -2.25 -0.40 0.37; Al(s) -0.48 2.11 0.34; Al(s) 2.97 -0.40 0.18; H(l) 3.08 0.70 2.21; H(l) 0.45 -3.09 2.08; H(l) -0.55 4.15 2.54"}}, "notes": ["The two faces' tops are bound in unlike ways, so their difference includes a change of path."], "doubts": ["The barrier to getting through the layer from the gas has no estimate here, and may be what limits this step.", "Some of these results are doubtful; see the notes after them."], "notes_on_the_results": {"doubts": ["In rev-vdW-DF2 1 of 5 starts of IrF6* didn't stay as they were. The lowest of those became IrF5* + F*, 0.61 eV above the given state, which may be short-lived.", "IrF6* on the clean face moves an atom of the slab by 1.48 Å, so it doesn't simply lie on the face as that was cut.", "In rev-vdW-DF2 1 of 2 starts of IrF6* on the clean face didn't stay as they were. The lowest of those became IrF5* + F*, 1.64 eV below the given state, which may be short-lived.", "On PET-MAD 62 of 112 starts of IrF6* on the clean face broke up, so it may split as it lands. Its state is only the lowest that stayed whole.", "On a rigid slab the saddle has no imaginary mode, so its lowest one is left out of the rates.", "The clean face's top moves an atom of the slab by 1.42 Å, so it doesn't simply lie on the face as that was cut."]}, "run_times": ["a search for a fragment's layers with the learned potential PET-MAD (120 atoms): 3,620 s on 16 vCPUs (AMD EPYC).", "anneals by molecular dynamics, and relaxations with a learned potential, and not DFT (92 atoms): 119 s on one shared H100.", "relaxations with a learned potential, and not DFT (92 atoms): 2 s on one shared H100.", "rev-vdW-DF2 relaxation of a slab in our DFT code, 5 runs (92 atoms): 82 to 96 s each on 16 vCPUs (AMD EPYC).", "rev-vdW-DF2 single point on a slab in our DFT code, with a search for lower electronic states, 3 runs (92 to 99 atoms): 25 to 405 s each on 16 vCPUs (AMD EPYC, Intel Xeon).", "a search for a fragment's poses with the learned potential PET-MAD (71 atoms): 830 s on 16 vCPUs (AMD EPYC).", "a search for a step's saddles with the learned potential PET-MAD, 2 runs (71 to 99 atoms): 1,566 to 1,687 s each on 16 vCPUs (Intel Xeon).", "a search for a fragment's poses among spectators with the learned potential PET-MAD (99 atoms): 980 s on 16 vCPUs (AMD EPYC).", "rev-vdW-DF2 search for a saddle and its ends in our DFT code, with the learned potential PET-MAD choosing the steps (99 atoms): 538 s on 16 vCPUs (Intel Xeon).", "r²SCAN+rVV10 single point on a slab in our DFT code, with a search for lower electronic states, 2 runs (92 to 99 atoms): 163 to 229 s each on 16 vCPUs (AMD EPYC, Intel Xeon).", "optB88-vdW single point on a slab in our DFT code, with a search for lower electronic states, 2 runs (92 to 99 atoms): 33 to 58 s each on 16 vCPUs (AMD EPYC).", "RPBE single point on a slab in our DFT code, with a search for lower electronic states, 2 runs (92 to 99 atoms): 34 to 59 s each on 16 vCPUs (AMD EPYC, Intel Xeon).", "rev-vdW-DF2 force constants of an adsorbate by finite differences in our DFT code, 2 runs (99 atoms): 255 to 1,009 s each on 16 vCPUs (Intel Xeon)."]}